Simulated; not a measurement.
{"material": "amorphous SiZrO₄ on GaSb", "family": "amorphous insulators on silicon, germanium and other cubic channels", "design": {"channel": "GaSb", "host": "Si", "guest": "Zr", "share": 0.5, "nitrogen": 0}, "what": "one cell of amorphous SiZrO₄", "formula": "Zr18O72Si18", "method": "Quenched from the melt with the learned potential PET-MAD, which also gave the vibrations, and relaxed with its cell in r²SCAN (our DFT code). The gap with vibrations is from one snapshot, so its difference from the gap at rest is noisy. A gap is at Γ. It passes over one filled level for every 20 anions, and up to as many empty ones that are spread over fewer than ten atoms. The optical permittivity is from r²SCAN in VASP.", "check_against_measurements": {"summary": "This method failed its check, against internal photoemission from one group on 12 channels and photoemission from seven groups on silicon. Between channels, a change in the insulator's conduction edge over the channel's valence edge was 0.68 eV off (root mean square), where 0.5 was allowed and predicting no change gives 0.70. A change of insulator was 0.69 eV off for electrons, against 0.64, and 0.87 for holes, against 0.92. Without silica, both were about twice as far off as predicting no change. Against internal photoemission, the conduction edges of insulators other than silica lay 0.5 eV too low on silicon, on average, and 0.5 eV too high on germanium. Barriers for holes were 0.7 eV too high on average, and Al₂O₃'s and HfO₂'s on silicon 0.9 to 2.3 eV too high. Nine of the alloy channels weren't compared, SiGe among them. The channel's gap, which the barrier for electrons subtracts, is unchecked, as are the density, the permittivity and the bonds.", "properties": {}}, "caveats": ["By our own rule, a cell is partly crystallised if its cations' strongest Bragg peak is over half a perfect crystal's. Glassy ones have 0.15 to 0.4 of it, and some lie between.", "The hybrid's gaps of these glasses can miss those of real films by about 2 eV either way. Silica's is 9.9 eV against a measured 8.9 (Afanas'ev and Stesmans, 2000)."], "quench_ps": 13.8, "partly_crystallised": false, "density_g_cm3": 3.313, "optical_permittivity_zz": 2.916, "gap_ev": {"r2scan": 4.666, "hse06": 5.785, "dielectric_dependent_pbe0": 7.476, "dielectric_dependent_pbe0_with_vibrations": 7.148}, "cations": {"Si": {"anions_around": 4.0, "median_bond_angstrom": 1.624}, "Zr": {"anions_around": 5.833, "median_bond_angstrom": 2.101}}, "largest_force_left_ev_angstrom": 0.033, "structure_from_learned_potential": {"lattice_angstrom": [[11.882, 0.0, 0.0], [0.0, 11.882, 0.0], [0.0, 0.0, 11.882]], "sites_fractional": [["O", 0.0223, 0.146, 0.8295], ["Si", 0.86, 0.1458, 0.5377], ["O", 0.0118, 0.4676, 0.8748], ["O", 0.2195, 0.9614, 0.813], ["Zr", 0.2977, 0.1696, 0.1432], ["Si", 0.8171, 0.5429, 0.3618], ["O", 0.638, 0.0878, 0.0781], ["O", 0.3209, 0.053, 0.2546], ["Si", 0.5485, 0.037, 0.7635], ["O", 0.5194, 0.8661, 0.3688], ["O", 0.8262, 0.0176, 0.2964], ["O", 0.2861, 0.7336, 0.9953], ["Zr", 0.1452, 0.0717, 0.9092], ["O", 0.0114, 0.3358, 0.0642], ["O", 0.7392, 0.1073, 0.4903], ["O", 0.9969, 0.7841, 0.1811], ["Si", 0.005, 0.7841, 0.5734], ["Si", 0.6692, 0.3904, 0.2304], ["O", 0.0508, 0.9263, 0.9654], ["O", 0.5865, 0.4021, 0.8051], ["O", 0.044, 0.4384, 0.254], ["O", 0.2432, 0.9237, 0.5581], ["O", 0.0234, 0.9902, 0.2712], ["O", 0.4257, 0.5102, 0.6833], ["O", 0.5162, 0.0452, 0.898], ["Si", 0.8923, 0.1202, 0.7881], ["Zr", 0.8833, 0.6218, 0.7624], ["O", 0.566, 0.0668, 0.2858], ["O", 0.1572, 0.5087, 0.7086], ["O", 0.5918, 0.4106, 0.3393], ["O", 0.4855, 0.6224, 0.4065], ["O", 0.4447, 0.9712, 0.7032], ["O", 0.6595, 0.8892, 0.965], ["Zr", 0.287, 0.5799, 0.624], ["Zr", 0.501, 0.3092, 0.6865], ["Zr", 0.4147, 0.9139, 0.2477], ["O", 0.8726, 0.4763, 0.4669], ["O", 0.3775, 0.5014, 0.1998], ["O", 0.7272, 0.5663, 0.81], ["O", 0.9528, 0.8444, 0.4633], ["Zr", 0.5647, 0.4827, 0.4842], ["O", 0.0198, 0.8689, 0.6788], ["Si", 0.6741, 0.8456, 0.8341], ["O", 0.6889, 0.4067, 0.5895], ["O", 0.2227, 0.5459, 0.9147], ["O", 0.6569, 0.9553, 0.7553], ["O", 0.7339, 0.8221, 0.332], ["O", 0.9615, 0.5548, 0.0661], ["Zr", 0.5652, 0.5946, 0.7609], ["Si", 0.9426, 0.0955, 0.3117], ["O", 0.4799, 0.9387, 0.0953], ["Zr", 0.615, 0.7456, 0.4552], ["Zr", 0.314, 0.8781, 0.7064], ["Si", 0.309, 0.2864, 0.8879], ["O", 0.7974, 0.7873, 0.8089], ["O", 0.8716, 0.4502, 0.6944], ["Zr", 0.8963, 0.8432, 0.3117], ["Zr", 0.3425, 0.6119, 0.3261], ["O", 0.1836, 0.2769, 0.1979], ["Si", 0.2818, 0.7385, 0.1289], ["O", 0.9234, 0.6819, 0.6132], ["O", 0.2861, 0.1678, 0.953], ["Zr", 0.6732, 0.985, 0.3955], ["Zr", 0.4592, 0.4716, 0.0644], ["O", 0.8609, 0.0064, 0.8544], ["O", 0.7887, 0.4552, 0.2586], ["O", 0.8688, 0.2796, 0.5556], ["Zr", 0.0297, 0.5997, 0.2047], ["Si", 0.5847, 0.1587, 0.1838], ["O", 0.5763, 0.7535, 0.8094], ["O", 0.1853, 0.3395, 0.8637], ["Si", 0.8256, 0.4047, 0.5717], ["O", 0.8101, 0.2274, 0.8061], ["O", 0.2436, 0.8666, 0.1553], ["O", 0.4419, 0.5871, 0.9289], ["Zr", 0.7546, 0.3842, 0.816], ["Si", 0.3179, 0.6426, 0.9003], ["O", 0.1973, 0.6479, 0.19], ["Si", 0.245, 0.8034, 0.4957], ["Si", 0.5742, 0.9881, 0.0092], ["Si", 0.0525, 0.3141, 0.1953], ["O", 0.3632, 0.2692, 0.7667], ["O", 0.3387, 0.741, 0.5782], ["O", 0.1284, 0.7343, 0.5322], ["O", 0.9564, 0.1179, 0.4439], ["Si", 0.9509, 0.4377, 0.9969], ["O", 0.2715, 0.5439, 0.4623], ["O", 0.9046, 0.6406, 0.318], ["Zr", 0.9546, 0.8667, 0.8318], ["O", 0.7051, 0.6006, 0.4098], ["O", 0.4012, 0.7319, 0.1931], ["O", 0.3794, 0.3562, 0.9793], ["O", 0.8951, 0.0886, 0.6549], ["Si", 0.1439, 0.466, 0.836], ["O", 0.9897, 0.7016, 0.8547], ["O", 0.5973, 0.633, 0.5997], ["O", 0.3126, 0.7048, 0.7797], ["O", 0.9721, 0.2105, 0.2434], ["O", 0.2819, 0.7858, 0.3679], ["O", 0.6124, 0.4431, 0.1173], ["O", 0.4636, 0.2153, 0.1525], ["Zr", 0.091, 0.9256, 0.1301], ["O", 0.6634, 0.8814, 0.5296], ["O", 0.4724, 0.3525, 0.5316], ["O", 0.1533, 0.0758, 0.0833], ["O", 0.8228, 0.4119, 0.964], ["O", 0.6793, 0.2548, 0.2134], ["O", 0.5686, 0.1577, 0.706]]}, "structure_after_r2scan": {"lattice_angstrom": [[12.154, -0.052, 0.193], [-0.052, 11.581, 0.171], [0.193, 0.171, 11.754]], "sites_fractional": [["O", 0.0135, 0.1313, 0.813], ["Si", 0.8473, 0.1451, 0.541], ["O", 0.0229, 0.4568, 0.8719], ["O", 0.2038, 0.9505, 0.8084], ["Zr", 0.294, 0.1824, 0.1277], ["Si", 0.8139, 0.5497, 0.3637], ["O", 0.6323, 0.1045, 0.0664], ["O", 0.3237, 0.0618, 0.2379], ["Si", 0.5447, 0.0174, 0.7585], ["O", 0.5176, 0.8742, 0.3661], ["O", 0.828, 0.028, 0.2919], ["O", 0.2936, 0.7107, 0.9914], ["Zr", 0.1415, 0.0786, 0.8985], ["O", 0.0238, 0.3398, 0.0693], ["O", 0.7327, 0.1226, 0.4811], ["O", 0.0014, 0.7927, 0.1817], ["Si", 0.9853, 0.8054, 0.5618], ["Si", 0.6746, 0.4025, 0.2278], ["O", 0.0501, 0.9353, 0.9709], ["O", 0.5937, 0.3912, 0.8199], ["O", 0.0461, 0.445, 0.2617], ["O", 0.2545, 0.9294, 0.5571], ["O", 0.0239, 0.9922, 0.2808], ["O", 0.4534, 0.5022, 0.6631], ["O", 0.519, 0.0382, 0.8938], ["Si", 0.8808, 0.113, 0.7916], ["Zr", 0.8815, 0.6279, 0.7616], ["O", 0.5603, 0.0827, 0.2793], ["O", 0.1744, 0.4766, 0.6996], ["O", 0.5937, 0.4213, 0.3363], ["O", 0.4795, 0.6293, 0.4222], ["O", 0.4428, 0.9415, 0.7123], ["O", 0.6681, 0.8939, 0.972], ["Zr", 0.3021, 0.5541, 0.6187], ["Zr", 0.5212, 0.3042, 0.6833], ["Zr", 0.4132, 0.916, 0.2484], ["O", 0.863, 0.4805, 0.4715], ["O", 0.3871, 0.4981, 0.2052], ["O", 0.7285, 0.5653, 0.8157], ["O", 0.9017, 0.8618, 0.472], ["Zr", 0.566, 0.4865, 0.4882], ["O", 0.0117, 0.8805, 0.6714], ["Si", 0.6818, 0.8413, 0.844], ["O", 0.6837, 0.4062, 0.5984], ["O", 0.2296, 0.5205, 0.9047], ["O", 0.6567, 0.9438, 0.7523], ["O", 0.7262, 0.833, 0.324], ["O", 0.984, 0.5643, 0.0635], ["Zr", 0.571, 0.5906, 0.7679], ["Si", 0.9431, 0.0986, 0.3189], ["O", 0.4877, 0.9388, 0.0983], ["Zr", 0.6134, 0.7549, 0.4561], ["Zr", 0.3032, 0.8634, 0.7086], ["Si", 0.3116, 0.2735, 0.8882], ["O", 0.8039, 0.7863, 0.8134], ["O", 0.8654, 0.4509, 0.7019], ["Zr", 0.8873, 0.8475, 0.3096], ["Zr", 0.3483, 0.6125, 0.3265], ["O", 0.1868, 0.281, 0.2055], ["Si", 0.2854, 0.7374, 0.1234], ["O", 0.9292, 0.6841, 0.6089], ["O", 0.3007, 0.1412, 0.9372], ["Zr", 0.669, 0.9998, 0.3862], ["Zr", 0.4634, 0.4345, 0.0778], ["O", 0.8527, 0.9979, 0.8674], ["O", 0.7919, 0.4653, 0.2571], ["O", 0.8637, 0.2796, 0.5664], ["Zr", 0.0349, 0.6096, 0.2084], ["Si", 0.5863, 0.176, 0.1759], ["O", 0.5868, 0.7431, 0.8344], ["O", 0.1823, 0.3048, 0.8598], ["Si", 0.8188, 0.4059, 0.5814], ["O", 0.8075, 0.2252, 0.8199], ["O", 0.2455, 0.8694, 0.1367], ["O", 0.4443, 0.5516, 0.932], ["Zr", 0.7563, 0.385, 0.8402], ["Si", 0.3293, 0.6152, 0.9004], ["O", 0.2021, 0.649, 0.1977], ["Si", 0.2265, 0.8147, 0.4885], ["Si", 0.5785, 0.9918, 0.0081], ["Si", 0.0592, 0.3204, 0.2023], ["O", 0.381, 0.2929, 0.7742], ["O", 0.271, 0.7242, 0.5882], ["O", 0.0957, 0.7857, 0.4798], ["O", 0.9488, 0.1148, 0.4533], ["Si", 0.9647, 0.4434, 0.0005], ["O", 0.2733, 0.5311, 0.4582], ["O", 0.9024, 0.6502, 0.32], ["Zr", 0.9621, 0.8716, 0.8347], ["O", 0.7015, 0.6062, 0.4093], ["O", 0.3996, 0.736, 0.1898], ["O", 0.3423, 0.3369, 0.0035], ["O", 0.8638, 0.0784, 0.6604], ["Si", 0.1501, 0.4403, 0.8306], ["O", 0.9924, 0.7025, 0.8498], ["O", 0.6065, 0.6472, 0.6064], ["O", 0.3415, 0.6806, 0.7767], ["O", 0.976, 0.2181, 0.2527], ["O", 0.2915, 0.7935, 0.3697], ["O", 0.6205, 0.454, 0.1119], ["O", 0.4749, 0.2497, 0.1424], ["Zr", 0.0967, 0.9366, 0.1339], ["O", 0.6522, 0.898, 0.5244], ["O", 0.485, 0.3403, 0.5272], ["O", 0.147, 0.0957, 0.0757], ["O", 0.8369, 0.4218, 0.9785], ["O", 0.6856, 0.2641, 0.2084], ["O", 0.5585, 0.1396, 0.6916]]}, "run_times": ["r²SCAN and HSE06 on the channel's crystal in our DFT code (8 atoms): 64 s on 16 vCPUs (AMD EPYC).", "melt, quench and vibrations of the glass with PET-MAD, 6 runs (108 atoms): 3,154 to 3,234 s each on 4 vCPUs (AMD EPYC).", "r²SCAN relaxation of the glass in our DFT code, 6 runs (108 atoms): 109 to 678 s each on 16 vCPUs (AMD EPYC, Intel Xeon).", "levels of the glass in our DFT code, once with HSE06 and twice with dielectric-dependent PBE0, 6 runs (108 atoms): 219 to 726 s each on 16 vCPUs (AMD EPYC, Intel Xeon).", "melt and quench of the insulator on the channel with PET-MAD, 10 runs (262 atoms): 1,162 to 1,742 s each on 16 vCPUs (AMD EPYC).", "r²SCAN relaxation of the stack in our DFT code, 10 runs (262 atoms): 346 to 1,189 s each on 16 vCPUs (AMD EPYC, Intel Xeon)."]}